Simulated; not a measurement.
{"property": "core-level binding energies and their shifts (XPS)", "surface": "bare NiSi(010), in the setting Pnma, whose b is the shortest axis", "species": "H2Se (hydrogen selenide), after a reaction on the surface. It is split into Se (bonded to the surface's Ni and Si) and 2 × H (bonded to the surface's Si). Within the adsorbate 2 Se–H bonds opened.", "structure_from": "r²SCAN+rVV10 in our DFT code relaxed it, after a search with a learned potential. That search was for the whole adsorbate and met this product on the way, so other products may lie lower, and the barrier to it wasn't calculated. In that functional it lies at -3.25 eV from the clean slab and the free adsorbate.", "series": ["Core levels of the products of the adsorption of the hydrides of Ge, As, Se and Br on bare NiSi(010), in the setting Pnma, whose b is the shortest axis, changing the element", "Core levels of the products of the adsorption of the hydrides of group 16 on bare NiSi(010), in the setting Pnma, whose b is the shortest axis, changing the element", "Core levels of the products of the adsorption of H2Se on bare silicides and aluminides, changing the compound"], "slab": "The slab was cut from the bulk crystal, with 5 atomic layers. The lowest 2 are held at the bulk's places. Here its cell has 40 Ni, 40 Si, Se and 2 H in all, on 1.13 nm², which makes 0.89 of the added species per nm². This five-layer slab takes a (1×2) distortion of up to 0.5 Å, which is calculated and not a measured one, and an adsorbate can change it. The clean face is metastable, as a rearranged form of a slab of 80 atoms lies about 0.1 eV lower in r²SCAN+rVV10.", "definition": "A binding energy is the energy that takes one electron out of that atom's core shell, with the other electrons relaxed and the nuclei held, as in the main line of an X-ray photoelectron spectrum (XPS). It counts from the Fermi level. For a shift from a gas, the clean face's work function is added. A shift is this line less the other, so that a positive one is a higher binding energy. Its initial-state part is the change in the depth of the shell's Kohn–Sham level without a hole, and its final-state part is the rest, which is negative where the hole is better screened. Satellites, multiplets and vibrations are left out.", "method": "Plane-wave PAW DFT in VASP 6.6.1, in r²SCAN, RPBE and PBEsol, all on that one structure, with a cutoff of 450 eV, real-space projectors, Gaussian smearing of 0.15 eV, a shifted 3×3 mesh, and the Coulomb kernel cut off across the vacuum. The PAW files are Ni, Si_GW, Se_GW and H. Each energy is the difference of two self-consistent total energies, with and without the hole (ΔSCF). The hole is spherical and has no spin, and the rest of the core is frozen. The runs have no spin. The electron goes to the Fermi level. Our own classical correction, for a charge and its mirror image with the calculated dipole, takes out the repulsion of the hole's periodic images. Charges are Bader's, from critic2, and count the hole's own. They're only a rough guide to a shift, since a hole makes its atom's basin swell, and the border between two atoms of one element moves easily. So a species' gain of Bader electrons overstates what the hole draws from the slab, most of all where its atom is bonded to the surface. A bond here is a distance within about 0.4 Å of the sum of two covalent radii.", "scale": "The calculation gives only differences, so each functional is made to match one measured line of each element, which no shift depends on: Se 3d5/2 at 53.1 eV from the Fermi level in 2H-NbSe₂ (as given by Merentsov et al., 2023); Ni 2p3/2 at 852.8 eV from the Fermi level in NiAl (as given by Hsu et al., 1988); Si 2p3/2 at 107.1 eV in SiH4 gas (our estimate from the 107.3 eV that Ozaki et al., 2016 give for Si 2p, which we take for the doublet's centre).", "known_errors": "Our lab check was on faces of metals, clean and with atoms or small molecules. r²SCAN missed 19 measured shifts of the substrate's own top atoms by 0.07 eV on average, or 20% of their mean size (RPBE by 0.06 eV and PBEsol by 0.06 eV), and by 0.1 at most, and had the right sign in 15 of the 15 of 0.2 eV or more. It missed 34 binding energies by 0.20 eV on average, or 0.05% (RPBE by 0.26 eV and PBEsol by 0.27 eV), and by 0.7 at most. In a change of those from one species or surface to another it missed by 0.29 eV, or 23% of the changes' mean size. That met our own marks. It had no case like this one, with such a species on this sort of substrate, so these values' errors may be larger. The scale of Se and Ni is set in a metallic crystal, and carries over to other materials less well. On such scales r²SCAN's binding energies of gases were off from measurements by -0.1 to +0.1 eV for Sn, -1.2 to -0.3 eV for Ti, -1.1 to -0.3 eV for Cr, +0.3 to +0.4 eV for Fe and +0.2 to +0.9 eV for Co (at most 0.3%), and no other element was tested. A distance between such a line and another element's has that error too, and shifts between like compounds should be surer. On the molecules by which we chose the PAW files, r²SCAN's shifts differed on average from those of all-electron PySCF, whose whole core relaxes, by 0.03 eV for Se (2%; 2 molecules; 0.03 eV in the final-state part alone), 0.08 eV for Ni (8%; 3 molecules; 0.23 eV in the final-state part alone) and 0.18 eV for Si (7%; 6 molecules; 0.11 eV in the final-state part alone). In tests on Al, Cu or Ru, a line moved by 0.02 eV on average and 0.07 at most with the holes twice as far apart, at the same coverage (6 holes, in PBEsol); by 0.01 eV on average and 0.02 at most with a finer k-mesh (6 holes, in PBEsol); by 0.04 eV on average and 0.14 at most with a cutoff of 600 eV and exact projectors (6 holes, in r²SCAN). At the top of a tall species the holes' distance moved one by 0.11 eV. No thicker slab of a metal was tested. No shift of a surface species from a free molecule was checked against measurements, and such a one also has the error of the face's vacuum level. The lines are for this coverage, and include the field of the species in the other cells. In three PBEsol tests outside metals, a quarter of the coverage moved a line by 0.14 to 0.37 eV, or 14 to 27% of the species' change to the vacuum level. A line also depends on its structure: bonds 0.02 Å shorter moved one molecule's Hf 4f by 0.22 eV.", "substrate": {"about": "Its own lines are of a hole in a supercell of 96 atoms of the bulk crystal, at the slab's calculated lattice. The scales' crystals have lattices of their own, so even a pure metal's line can differ a little from the one that sets its scale.", "binding_energy_eV": {"Ni 2p3/2": {"r²SCAN": 853.74, "RPBE": 853.68, "PBEsol": 853.66}, "Si 2p3/2": {"r²SCAN": 99.57, "RPBE": 99.68, "PBEsol": 99.77}}, "clean_face's_work_function_eV": {"r²SCAN": 4.72, "RPBE": 4.54, "PBEsol": 4.73}, "work_function_with_the_species_in_r²SCAN_eV": 4.87}, "lines": [{"line": "Se 3d5/2", "atom": "Se1", "which_is": "Se, bonded to Si and 2 Ni of the surface", "atoms_like_it_with_itself": 1, "bond_lengths_ang": {"surface Si": [2.35], "surface Ni": [2.37, 2.45]}, "height_over_the_clean_face's_outermost_heavy_atom_ang": 1.7, "binding_energy_eV": {"r²SCAN": 53.69, "RPBE": 53.64, "PBEsol": 53.63}, "shifts": [{"from": "free H2Se's Se bonded to 2 H", "eV": {"r²SCAN": -4.06, "RPBE": -4.09, "PBEsol": -3.85}, "initial-state_part_in_r²SCAN_eV": 0.24, "final-state_part_in_r²SCAN_eV": -4.3}], "in_r²SCAN": {"bader_charge_without_and_with_the_hole_e": [-0.64, -0.53], "species'_gain_of_bader_electrons_with_the_hole": 0.9, "correction_for_the_hole's_images_already_included_eV": 0.0}}, {"line": "Ni 2p3/2", "atom": "Ni2", "which_is": "surface Ni bonded to 4 Si, and to Se of the species", "atoms_like_it_with_itself": 1, "bond_lengths_ang": {"Si": [2.25, 2.28, 2.3, 2.39], "species Se": [2.45]}, "height_over_the_clean_face's_outermost_heavy_atom_ang": 0.1, "binding_energy_eV": {"r²SCAN": 853.0, "RPBE": 852.97, "PBEsol": 852.96}, "shifts": [{"from": "the substrate's own line", "eV": {"r²SCAN": -0.74, "RPBE": -0.71, "PBEsol": -0.71}, "initial-state_part_in_r²SCAN_eV": -0.68, "final-state_part_in_r²SCAN_eV": -0.06}], "in_r²SCAN": {"bader_charge_without_and_with_the_hole_e": [-0.37, -0.02], "correction_for_the_hole's_images_already_included_eV": 0.0}}, {"line": "Si 2p3/2", "atom": "Si3", "which_is": "surface Si bonded to 4 Ni and Si, and to Se of the species", "atoms_like_it_with_itself": 1, "bond_lengths_ang": {"Ni": [2.27, 2.34, 2.43, 2.44], "Si": [2.48], "species Se": [2.35]}, "height_over_the_clean_face's_outermost_heavy_atom_ang": 0.1, "binding_energy_eV": {"r²SCAN": 99.58, "RPBE": 99.64, "PBEsol": 99.77}, "shifts": [{"from": "the substrate's own line", "eV": {"r²SCAN": 0.02, "RPBE": -0.03, "PBEsol": 0.0}, "initial-state_part_in_r²SCAN_eV": 0.09, "final-state_part_in_r²SCAN_eV": -0.07}], "in_r²SCAN": {"bader_charge_without_and_with_the_hole_e": [0.66, -0.27], "correction_for_the_hole's_images_already_included_eV": 0.0}}, {"line": "Si 2p3/2", "atom": "Si4", "which_is": "surface Si bonded to H, 4 Ni and Si", "atoms_like_it_with_itself": 2, "bond_lengths_ang": {"H": [1.5], "Ni": [2.28, 2.39, 2.44, 2.45], "Si": [2.47]}, "height_over_the_clean_face's_outermost_heavy_atom_ang": 0.1, "binding_energy_eV": {"r²SCAN": 99.1, "RPBE": 99.21, "PBEsol": 99.31}, "shifts": [{"from": "the substrate's own line", "eV": {"r²SCAN": -0.46, "RPBE": -0.47, "PBEsol": -0.46}, "initial-state_part_in_r²SCAN_eV": -0.57, "final-state_part_in_r²SCAN_eV": 0.11}], "in_r²SCAN": {"bader_charge_without_and_with_the_hole_e": [0.87, -0.06], "range_of_the_like_atoms'_initial-state_shifts_from_this_one_eV": [0.0, 0.09], "correction_for_the_hole's_images_already_included_eV": 0.0}}, {"line": "Ni 2p3/2", "atom": "Ni5", "which_is": "surface Ni bonded to 5 Si, and to Se of the species", "atoms_like_it_with_itself": 1, "bond_lengths_ang": {"Si": [2.31, 2.32, 2.44, 2.49, 2.56], "species Se": [2.37]}, "height_over_the_clean_face's_outermost_heavy_atom_ang": 0.0, "binding_energy_eV": {"r²SCAN": 853.05, "RPBE": 853.02, "PBEsol": 853.02}, "shifts": [{"from": "the substrate's own line", "eV": {"r²SCAN": -0.69, "RPBE": -0.66, "PBEsol": -0.65}, "initial-state_part_in_r²SCAN_eV": -0.47, "final-state_part_in_r²SCAN_eV": -0.22}], "in_r²SCAN": {"bader_charge_without_and_with_the_hole_e": [-0.17, 0.12], "correction_for_the_hole's_images_already_included_eV": 0.0}}], "agreement_of_the_functionals": {"shifts_whose_sign_they_agree_on": 4, "shifts_whose_sign_they_disagree_on": 0, "other_shifts_within_0.1_eV_of_zero_in_one_or_more": 1, "their_mean_span": "0.08 eV, or 6% of the shifts' mean size"}, "clean_face's_top_atoms'_binding_energies_in_r²SCAN_eV": ["Si bonded to 4 Ni and Si, 0.0 Å deep: 98.99", "Ni bonded to 4 Si, 0.0 Å deep: 852.90", "Si bonded to 5 Ni, 0.0 Å deep: 99.49", "Ni bonded to 5 Si, 0.1 Å deep: 852.82", "Ni bonded to 6 Si, 1.4 Å deep: 853.49", "Si bonded to 6 Ni and Si, 1.7 Å deep: 99.35", "Ni bonded to 6 Si, 2.0 Å deep: 853.55"], "structure": {"about": "In Å, with z along the outward normal. The atoms with lines are numbered, and the rest of the species and the slab's nearest atoms follow.", "cell_ang": [[10.179, 0.0, 0.0], [0.0, 11.095, 0.0], [0.0, 0.0, 19.0]], "atoms": ["Se1 0.00 0.00 0.00", "Ni2 1.73 -0.62 -1.63", "Si3 -1.44 0.84 -1.65", "Si4 1.02 3.46 -1.59", "Ni5 -0.65 -1.46 -1.75", "H 1.40 2.91 -0.26", "Si 2.77 -1.57 -3.39", "Ni -3.23 -0.55 -1.77", "Ni -0.68 4.97 -1.75", "Si 3.46 0.87 -1.56", "Si 0.35 0.25 -3.26", "Si -2.25 -1.57 -3.42", "Si 1.15 -2.93 -1.79", "Ni -0.56 2.46 -3.09", "Ni -3.13 1.89 -3.04", "Ni 1.99 1.88 -3.17", "Ni 1.86 5.75 -1.85", "Si 2.82 4.08 -3.16", "Ni -0.55 -3.02 -3.68", "Si -1.41 -3.91 -1.73", "Ni 4.38 -1.35 -1.83", "Si 0.29 5.96 -3.44", "H 3.82 1.50 -0.26", "Si -1.53 1.38 -4.92", "Ni -0.68 -0.84 -5.03", "Si 1.03 3.01 -4.94", "Ni 1.89 -0.16 -4.99", "Si 6.20 -2.78 -1.79"]}, "run_times": ["the ground state of a slab in VASP, in PBEsol and then RPBE and then r²SCAN (83 atoms): 1,415 s on 16 vCPUs (AMD EPYC).", "a core hole of a slab in VASP, in PBEsol and then RPBE and then r²SCAN, 5 runs (83 atoms): 1,168 to 1,671 s each on 16 vCPUs (AMD EPYC)."]}